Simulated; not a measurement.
{"formula": "CaLaMnRuO6", "space_group": "Pc", "property": "electric field gradients and quadrupole couplings", "method": {"name": "r²SCAN+U (U = 1.7 eV on Mn)", "program": "dft", "known_error": "In our tests on 74 crystals, none a known magnet or with a U, 83 quadrupole couplings lay typically 10% from the measured ones, but small ones can be far off, and in four salts with nearly degenerate d orbitals Fe's Mössbauer splittings were mostly 1.6 to 3 times too large."}, "notes": ["The gradients are for atoms at rest. Vzz is the tensor's principal value of largest size. A coupling is the size of eQVzz/h, for the isotope's tabulated quadrupole moment Q (Stone, IAEA, INDC(NDS)-0833, 2021). A site's number counts its element's sites in the structure's order.", "The gradients are those of the magnetic state, whose order, uneven filling of the orbitals or slight distortion can give a site a gradient or an asymmetry that the structure's symmetry forbids. Where it makes a site's atoms differ, the largest is given. An NQR line leaves out the hyperfine field of that order, which would split it.", "The remaining notes are on the crystal's structure and ground state.", "r²SCAN+U can choose the wrong magnetic order, or give one to a crystal that really has none."], "caution": "The crystal's structure or ground state is in some doubt; see the notes after the results.", "structure": {"cell": {"a": 5.502, "b": 5.668, "c": 9.562, "beta": 125}, "sites": [["Ca", "2a", 0, 0.1932, 0], ["La", "2a", 0.477, 0.2959, 0.5013], ["Mn", "2a", 0.7345, 0.2491, 0.2492], ["Ru", "2a", 0.2372, 0.2495, 0.7518], ["O", "2a", 0.0889, 0.0342, 0.299], ["O", "2a", 0.3734, 0.4626, 0.1991], ["O", "2a", 0.4757, 0.0501, 0.7056], ["O", "2a", 0.5746, 0.277, 0.9913], ["O", "2a", 0.9092, 0.2181, 0.509], ["O", "2a", 0.994, 0.4416, 0.7982]], "relaxed_in": "r²SCAN+U (U = 1.7 eV on Mn)", "starting_structure": "a calculated one from the Materials Project"}, "values": {"sites": {"Ca": {"Vzz_1e21_V_per_m2": -2.18, "asymmetry": 0.16, "isotope": "43Ca", "quadrupole_coupling_size_MHz": 2.15, "highest_NQR_line_MHz": 0.46}, "La": {"Vzz_1e21_V_per_m2": -11.1, "asymmetry": 0.35, "isotope": "139La", "quadrupole_coupling_size_MHz": 55.1, "highest_NQR_line_MHz": 11.7}, "Mn": {"Vzz_1e21_V_per_m2": -0.7, "asymmetry": 0.14, "Vzz_axis": "at 22° to its shortest bond (to O)", "isotope": "55Mn", "quadrupole_coupling_size_MHz": 5.58, "highest_NQR_line_MHz": 1.67}, "Ru": {"Vzz_1e21_V_per_m2": 1.56, "asymmetry": 0.37, "isotope": "101Ru", "quadrupole_coupling_size_MHz": 17.3, "highest_NQR_line_MHz": 5.07}, "O1": {"Vzz_1e21_V_per_m2": 6.83, "asymmetry": 0.04, "isotope": "17O", "quadrupole_coupling_size_MHz": 4.23, "highest_NQR_line_MHz": 1.27}, "O2": {"Vzz_1e21_V_per_m2": 6.64, "asymmetry": 0.31, "isotope": "17O", "quadrupole_coupling_size_MHz": 4.11, "highest_NQR_line_MHz": 1.21}, "O3": {"Vzz_1e21_V_per_m2": 6.48, "asymmetry": 0.1, "isotope": "17O", "quadrupole_coupling_size_MHz": 4.01, "highest_NQR_line_MHz": 1.2}, "O4": {"Vzz_1e21_V_per_m2": 6.45, "asymmetry": 0.09, "isotope": "17O", "quadrupole_coupling_size_MHz": 4.0, "highest_NQR_line_MHz": 1.2}, "O5": {"Vzz_1e21_V_per_m2": 6.77, "asymmetry": 0.19, "isotope": "17O", "quadrupole_coupling_size_MHz": 4.19, "highest_NQR_line_MHz": 1.25}, "O6": {"Vzz_1e21_V_per_m2": 6.31, "asymmetry": 0.33, "isotope": "17O", "quadrupole_coupling_size_MHz": 3.91, "highest_NQR_line_MHz": 1.15}}}, "ground_state": {"method": "r²SCAN+U", "program": "dft", "energy_above_hull_meV_per_atom": 4, "magnetic_order": "ferrimagnetic"}, "notes_on_the_results": {"notes": ["Among the atoms of Mn, Vzz lies along 2 different directions.", "By Löwdin's projections, Mn's d orbitals hold 5.18 electrons, and dxy + dx²−y² − (dxz + dyz)/2 − dz² is 0.00, with z along the axis of Vzz. These counts move charge from anions to cations, so they compare only between sites with like neighbours, and to about 0.03 electron. A positive imbalance makes Vzz more positive, but uneven p orbitals, which aren't counted, often outweigh it.", "The remaining notes are on the crystal's structure and ground state.", "The electrons with a U may settle in several states, and this is the lowest that a search found in this cell.", "The crystal has moments on Ru, which has no U, and in our tests on such compounds so narrow a gap in r²SCAN+U was typically a seventh of HSE06's.", "The ground state leaves out spin–orbit coupling, which is strong on Ru, and can change or remove the moments, and with them the order and any gap."]}, "run_times": {"this_property": ["r²SCAN+U single point with electric field gradients (20 atoms, 150 k-points, spin-polarised): 79 s on 16 vCPUs (AMD EPYC).", "r²SCAN+U single point (20 atoms, 150 k-points, spin-polarised): 78 s on 16 vCPUs (AMD EPYC).", "Together these used 42 vCPU-minutes."]}}